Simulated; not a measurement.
{"formula": "TlMo6S8", "space_group": "R-3", "property": "relaxed structure and formation energy", "method": {"name": "r²SCAN", "program": "our DFT code", "known_error": "On compounds other than oxides and halides in our tests, it missed measured formation enthalpies by 0.06 eV per atom and volumes by 1.6% on average. Its competing phases and elements may have used one too. Put on one zero, their energies agreed within 0.13 meV per atom in nine of ten, but about one magnetic run in fifty ended in another state."}, "notes": ["A learned potential took the relaxation's first steps, and DFT finished it. No distortion of lower symmetry was looked for, except any that an order of spins or orbitals brings, so the crystal may be unstable against one.", "The values with spin–orbit coupling rest on a further run, with no atom moved. All the others leave it out. In our tests on six compounds, our DFT code and VASP differed by 0.01 eV per atom on average in the coupling's effect on the formation energy.", "The hull is built from a list of measured and predicted phases of these elements, in the same method. Most of those were relaxed by a learned potential and then loosely by DFT, which in a few left the potential's cell as it was.", "In our tests the cohesive energies of 22 transition metals missed by 0.4 eV per atom on average, and a compound carries its elements' errors in proportion.", "Without spin–orbit coupling, which lowers free atoms of Tl, Pb, Bi and Po, the cohesive energy is too high.", "The states at the Fermi level are averaged over about 0.1 eV.", "A label such as S1 counts that element's sites, in the structure's order.", "The formation energy is relative to hcp Tl, bcc Mo and orthorhombic S₈.", "Our list of phases has no other structure of this formula, so none was compared."], "values": {"formation_energy_eV_per_atom": -0.771, "energy_above_hull_meV_per_atom": 35, "cohesive_energy_eV_per_atom": 4.74, "band_gap_eV": 0.0, "states_at_fermi_level_per_eV_per_atom": 0.67, "unenhanced_sommerfeld_coefficient_mJ_per_K2_per_mol_of_atoms": 1.59, "density_g_per_cm3": 5.86, "volume_Å3_per_atom": 19.6, "magnetic_order": "none", "formation_energy_with_spin_orbit_eV_per_atom": -0.76, "band_gap_with_spin_orbit_eV": 0.0, "states_at_fermi_level_with_spin_orbit_per_eV_per_atom": 0.67, "dimensions_of_bonding": 3, "is_polar": false, "nearest_neighbours_Å": {"Mo–S": 2.38, "Tl–S": 2.91}, "neighbours": {"Tl": "8 S (2 at 2.91 and 6 at 3.26 Å, the nearest two 180° apart)", "Mo": "5 S at 2.38 to 2.59 Å and 4 Mo (2 at 2.66 and 2 at 2.72 Å)", "S1": "3 Mo at 2.38 Å and 1 Tl at 2.91 Å", "S2": "4 Mo at 2.45 to 2.59 Å and 1 Tl at 3.26 Å"}, "lowest_mixture_of_other_formulas": [{"formula": "MoS2", "space_group": "P6_3/mmc", "share_of_atoms": 0.5, "formation_energy_eV_per_atom": -0.977, "structure_is_from": "the Materials Project"}, {"formula": "TlMo3S3", "space_group": "P6_3/m", "share_of_atoms": 0.467, "formation_energy_eV_per_atom": -0.679, "structure_is_by_analogy": true}, {"formula": "Mo", "share_of_atoms": 0.033}], "energy_above_that_mixture_meV_per_atom": 35}, "measured": ["The measured superconducting critical temperature is 8.7 K (Tarascon et al., Physical Review B, 1984).", "Measured: band gap 0 eV (Mo6PbS8 type, a metal, no gap)."], "structure": {"cell": {"a": 9.325, "c": 11.71}, "sites": [["Tl", "3a", 0, 0, 0], ["Mo", "18f", 0.0084, 0.1684, 0.4041], ["S", "6c", 0, 0, 0.2483], ["S", "18f", 0.018, 0.3719, 0.2494]], "relaxed_in": "r²SCAN", "before_relaxation": {"source": "a calculated one from the Materials Project", "space_group": "R-3", "cell": {"a": 9.338, "c": 11.742}, "sites": [["Tl", "3a", 0, 0, 0], ["Mo", "18f", 0.011, 0.1725, 0.4018], ["S", "6c", 0, 0, 0.2471], ["S", "18f", 0.0173, 0.3742, 0.25]]}}, "notes_on_the_results": {"notes": ["Through its 8 S, Tl shares edges with 6 Mo, and corners with 18 Mo. Through its 5 S, Mo shares edges with 1 Tl and 5 Mo, and corners with 3 Tl and 4 Mo (Mo–S–Mo 126 to 140°).", "The relaxed crystal is itself among the listed phases, one from the Materials Project, and the Materials Project or the COD lists a sample in its space group.", "Weak moments appear on a coarse mesh of k-points, but the finest leaves only a net 0.29 μB in its cell of 15 atoms, which counts as a trace."]}, "run_times": {"relaxation_and_ground_state": ["Our DFT code, r²SCAN single point, 2 runs (15 atoms): 10 s (108 k-points, light settings) and 15 s (32 k-points, spin-polarised) on 4 vCPUs (AMD EPYC).", "Our DFT code, r²SCAN single point, 11 runs (spin-polarised): from 8 s (15 atoms, 108 k-points, light settings) to 32 s (15 atoms, 324 k-points) on 16 vCPUs (AMD EPYC), summing to 3.1 min.", "Our DFT code, r²SCAN relaxation (15 atoms, 128 k-points, spin-polarised, 7 steps): 28 s on 16 vCPUs (AMD EPYC).", "Our DFT code, r²SCAN single point with band energies (15 atoms, 175 k-points, bands at 136 k-points): 16 s on 16 vCPUs (AMD EPYC).", "Our DFT code, r²SCAN single point with density of states (15 atoms, 81 k-points, 648-point k-mesh for the density of states): 13 s on 16 vCPUs (AMD EPYC).", "Our DFT code, r²SCAN+SOC single point with density of states (15 atoms, 81 k-points, 648-point k-mesh for the density of states): 31 s on 16 vCPUs (AMD EPYC).", "Together these used 76 vCPU-minutes."]}}